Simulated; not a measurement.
{"formula": "CaMnGa3", "space_group": "I-4m2", "property": "magnetic ground state among collinear orders", "method": {"name": "r²SCAN", "program": "dft", "known_error": "On metals of V to Ni other than oxides and halides in our tests, it told rightly whether a magnet has a net moment or is an antiferromagnet in 82 of 96, made strong magnets' net moments 14% too large on average, and gave moments to 13 of 22 that have no magnetic order. Its competing phases and elements may have used any of our builds. Put on one zero, their energies agreed within 0.13 meV per atom in nine of ten, but about one magnetic run in fifty ended in another state."}, "notes": ["The moments are spins alone, and a site's is that within a sphere whose radius is about 0.4 of its atom's shortest bond.", "A label such as Ga2 counts that element's sites, in the structure's order.", "Plain r²SCAN's moments in the antiferromagnetic metals that we tested were about right where the measured ones are large, but 1 to 2 μB too high where those are about 2 μB or less. Plain r²SCAN also gives moments, small or large, to many metals that have no magnetic order."], "caution": "Some of these results are doubtful; see the notes after them.", "values": {"magnetic_order": "antiferromagnetic", "kind_of_order_is_decided_in_this_method": true, "net_moment_μB_per_formula_unit": 0.0, "site_moments_μB": {"Mn": [3.84, -3.84], "Ga2": [0.08, -0.08]}, "list_of_orders": [{"order": "the ground state's order (spins opposed in none of the Mn–Mn pairs at 4.18 Å and all at 6.25 Å)", "energy_meV_per_magnetic_atom": -13.9}, {"order": "parallel spins", "energy_meV_per_magnetic_atom": 0}, {"order": "spins opposed in all of the Mn–Mn pairs at 4.18 Å and half at 6.25 Å", "energy_meV_per_magnetic_atom": 55}, {"order": "spins opposed in half of the Mn–Mn pairs at 4.18 Å and half at 6.25 Å", "energy_meV_per_magnetic_atom": 67}]}, "structure": {"cell": {"a": 4.174, "c": 11.072}, "sites": [["Ca", "2a", 0, 0, 0], ["Mn", "2c", 0, 0.5, 0.25], ["Ga", "2d", 0, 0.5, 0.75], ["Ga", "4e", 0, 0, 0.3875]], "relaxed_in": "r²SCAN", "starting_structure": "a calculated one from the Alexandria database"}, "ground_state": {"method": "r²SCAN", "program": "dft", "energy_above_hull_meV_per_atom": 28}, "notes_on_the_results": {"notes": ["By their coarse meshes of k-points, the list's energies can be several meV off.", "Spins are parallel out to 5.90 Å, and opposed in all of the Mn–Mn pairs at 6.27 Å and in none at 8.35 Å. The spins form alternating (001) layers, 5.5 Å apart.", "This is the lowest state found from four collinear starts. The list's distances and energies, per Mn, are from rougher runs with fewer k-points, on the structure relaxed from parallel spins. With the two compared states relaxed and with the full k-points, this state lies 10.8 meV per Mn below parallel spins."]}}